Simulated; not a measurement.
{"formula": "C12H16CaK2N12O16", "space_group": "C2/m", "property": "point defect", "of": {"defect": "O vacancy", "site_is_one_of": [["O", "4g", 0, 0.3962, 0], ["O", "4h", 0, 0.3894, 0.5], ["O", "4i", 0.1058, 0, 0.3318], ["O", "4i", 0.1923, 0, 0.8579], ["O", "8j", 0.1997, 0.1476, 0.676], ["O", "8j", 0.1999, 0.1538, 0.1748]]}, "method": {"name": "HSE06 supercell at one k-point, with the atoms held where r²SCAN+rVV10 left them after a search in PBEsol, and corrected for its size", "program": "VASP 6.6.1, with our DFT code for the band gap and the permittivities, and pydefect 0.10.1 for the correction", "known_error": "Seven anion vacancies' levels were 0.5 eV from measured ones on average."}, "notes": ["The remaining notes are on the crystal's structure and ground state.", "The gap in r²SCAN+rVV10 is typically 20 to 30% too narrow, by our tests."], "caution": "Some of these results are doubtful; see the notes after them.", "values": {"host_band_gap_eV": 6.2, "stable_charges": [2, 1, 0, -1], "further_charges_may_be_stable": true, "transition_levels": [{"charges": "+2/+1", "above_valence_band_eV": 1.21, "below_conduction_band_eV": 4.99}, {"charges": "+1/0", "above_valence_band_eV": 1.37, "below_conduction_band_eV": 4.83}, {"charges": "0/-1", "above_valence_band_eV": 5.89, "below_conduction_band_eV": 0.31}]}, "structure": {"cell": {"a": 10.487, "b": 16.267, "c": 6.841, "beta": 97.97}, "sites": [["K", "4i", 0.3602, 0, 0.2213], ["Ca", "2a", 0, 0, 0], ["C", "4g", 0, 0.3208, 0], ["C", "4h", 0, 0.3141, 0.5], ["C", "8j", 0.1024, 0.1832, 0.5909], ["C", "8j", 0.1032, 0.1901, 0.0906], ["O", "4g", 0, 0.3962, 0], ["O", "4h", 0, 0.3894, 0.5], ["O", "4i", 0.1058, 0, 0.3318], ["O", "4i", 0.1923, 0, 0.8579], ["O", "8j", 0.1997, 0.1476, 0.676], ["O", "8j", 0.1999, 0.1538, 0.1748], ["N", "4g", 0, 0.1489, 0], ["N", "4h", 0, 0.1414, 0.5], ["N", "8j", 0.1009, 0.2681, 0.59], ["N", "8j", 0.1005, 0.2751, 0.0911], ["H", "8j", 0.0753, 0.0482, 0.398], ["H", "8j", 0.1787, 0.2986, 0.6681], ["H", "8j", 0.1776, 0.306, 0.1687], ["H", "8j", 0.2018, 0.0487, 0.7766]], "relaxed_in": "r²SCAN+rVV10", "starting_structure": "a measured one from the Crystallography Open Database"}, "ground_state": {"method": "r²SCAN+rVV10", "program": "our DFT code", "energy_above_hull_meV_per_atom": 6, "magnetic_order": "none"}, "notes_on_the_results": {"notes": ["Charges from +2 to −2 were calculated, in a supercell of 118 atoms whose images lie 10.5 Å apart. There, at one mean-value k-point, away from Γ, VASP relaxed ten defect structures with PBEsol, and then, with r²SCAN+rVV10, the best at each charge that the defect held. A relaxation stops, often at its first step in the second functional, once it is predicted to gain under 4 meV more in the first or 8 meV in the second, and that gain is counted. One that runs out of steps may have up to 50 meV left. The size correction (after Kumagai and Oba) uses a static permittivity of 4.0 to 9.0 by axis. Of the six sites that O has, only three were calculated.", "VASP then ran HSE06 on four of the defect's structures and on the perfect cell, with the atoms held. Those are the states that were stable in r²SCAN or might become so, and the hybrid hasn't tested any other charge. The valence-band top is the perfect cell's highest level, moved by r²SCAN's step from its k-point to the true top, and the gap of 6.2 eV is HSE06's by our DFT code.", "As the Fermi level rises through the gap, the defect's charge goes from +2 to +1, then 0, then −1. (+2/+1) lies 1.21 eV above the valence-band top and 4.99 eV below the conduction-band bottom. (+1/0) lies 1.37 eV above the valence-band top and 4.83 eV below the conduction-band bottom. (0/−1) lies 5.89 eV above the valence-band top and 0.31 eV below the conduction-band bottom.", "Counting from the valence-band top, the study from r²SCAN+rVV10's energies, in the same gap, has (+2/+1) at 1.16 eV; (+1/0) at 1.48 eV; (0/−1) at 5.60 eV.", "At a charge of +2, its nearest C (at first 1.22 Å away) moves about 0.4 Å outwards. At a charge of +1, with one unpaired electron and 69% of the atoms' spin on one C, its nearest C (at first 1.22 Å away) moves about 0.2 Å outwards. At a charge of 0, its nearest C (at first 1.22 Å away) moves about 0.05 Å inwards. At a charge of −1, with one unpaired electron and 60% of the atoms' spin on one C, its nearest C (at first 1.22 Å away) moves about 0.1 Å inwards.", "At a charge of +2, HSE06 leaves a force of 0.9 eV/Å, net of any in the perfect cell, on an atom, so that state might gain up to some tenths of an eV by relaxing.", "It didn't settle on every site, so a lower one may have been missed.", "The study in r²SCAN has these doubts, which the hybrid hasn't tested. With the Fermi level at the conduction-band bottom, N on O's site and a distant vacancy of N together cost 2.6 eV less, so there this vacancy may turn into such a pair.", "The charge +1 is stable by only 0.08 eV, which is within this method's error, so it may not be stable at all. In the study in r²SCAN, the last electron at a charge of −1 is bound hardly more deeply, if at all, than one that traps itself in the perfect crystal, which gains 0.90 eV with its self-interaction avoided. So it may belong or pass to the host, and that charge may not be stable. HSE06 often makes so wide a gap too narrow, by a few tenths of an eV or, in the widest, by over 2 eV, so levels may lie further from one edge or both than is given, and one just inside the true gap may be missed."]}, "run_times": {"this_property": ["Our DFT code, r²SCAN single point, 2 runs (59 atoms): 14 s (24 k-points) and 21 s (80 k-points) on 16 vCPUs (AMD EPYC).", "Our DFT code, r²SCAN single point with band energies, 3 runs (59 atoms): from 17 s (24 k-points, bands at 32 k-points) to 23 s (36 k-points, bands at 4 k-points) on 16 vCPUs, summing to 62 s.", "Our DFT code, HSE06 single point with band energies (59 atoms, 12 k-points, bands at 3 k-points): 5.1 min on 16 vCPUs (Intel Xeon).", "Our DFT code, r²SCAN DFPT Γ-point phonons, permittivity and Born charges with their ground state (59 atoms, 24 k-points, further k-points of its own for the field's response): 4.2 min on 16 vCPUs (Intel Xeon).", "pydefect, finite-size charge corrections, 13 runs: 2 to 3 s each on 4 vCPUs, summing to 31 s.", "Its runs, timed or not, include those on the perfect crystal, and the semilocal search for the defect's structures."]}}